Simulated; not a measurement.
{"step": "Ir(EtCp)* → Ir(cyclo[C(CHCH3)CHCHCHCH])* + H*", "abbreviations": {"EtCp": "ethylcyclopentadienyl, C7H9"}, "face": "IrAl(110)", "about": "Part of a network of reactions for the thermal atomic layer deposition of IrAl on itself. The slab was cut from the crystal at rev-vdW-DF2's lattice (a = 3.006 Å), and is 6.5 Å thick, with its lowest 50% of atoms held and Al and Ir outermost. In rev-vdW-DF2 it had the lowest surface energy, by only 1 to 3%, of 8 endings of 5 low-index faces that aren't polar, each in its smallest cell, at chemical potentials midway between those of the film's equilibria with its two neighbouring solids. In rev-vdW-DF2's tests of this slab with Cl, CO and an adatom, a finer k-mesh than the energies' moved an energy of adsorption by up to 0.04 eV (2.2%), a wider cell (where the site was the same) by 0.02 eV (1.0%), and more held layers by 0.08 eV (4.1%), where the percentages are of those energies' mean size.", "method": "Plane-wave PAW DFT in our DFT code. rev-vdW-DF2 made the structures and vibrations, from starts that learned potentials proposed, and r²SCAN+rVV10, optB88-vdW and RPBE are single points on those structures. optB88-vdW is close kin to rev-vdW-DF2, so their agreement shows little, and RPBE has no dispersion, so it binds large fragments too weakly. A star marks what is adsorbed. Each fragment is alone in its cell on a clean face, where a film that grows is crowded and rough. Energies are electronic, with no zero-point energy unless they say so. The slab is Al32Ir32, with its lowest 32 atoms held, in a cell of 1.02 nm² by 25 Å, with a dipole correction. Its k-mesh is 2×2 shifted for structures and 3×3 for energies, which are extrapolated from a Gaussian smearing of 0.2 eV. Each energy had a search for lower electronic states. rev-vdW-DF2's also tested for a magnet, and the other methods have spin only where it found one. Wavenumbers are with the slab held still, so by the reduced mass the stretch of a bond to one of its atoms is too low, by up to about half where that atom is much the lighter. Reactants and products are each at their lowest found, and apart, from runs that aren't among those timed here. Atoms count as bonded within 1.22 times the sum of their covalent radii plus 0.1 Å, and hollows of different stacking aren't told apart.", "search": "The learned potential PET-MAD began 18 scans and 40 guesses with the bonds half made, and refined the lowest, which it also tried at 24 other places. Another learned potential climbed from 32 copies of the lowest tops. DFT tried 3 of the lowest paths, and a lower one may exist. Moves between sites and conformers are taken to be faster than the step. One calculator jumped between all these structures, which is the likely cause of any warning on its trajectory's energy.", "known_errors": ["Against 15 barriers of small molecules on Ru, Rh, Ir and NiAl, derived from measurements (three are those of functionals that match molecular beams, one of them RPBE), the mean absolute error was 0.41 eV (46% of the mean size) in rev-vdW-DF2, 0.50 (55%) in r²SCAN+rVV10, 0.35 (39%) in optB88-vdW and 0.16 (18%) in RPBE. On average rev-vdW-DF2 put the 7 from the gas 0.56 eV (77%) too low, the 5 splittings on the surface 0.29 eV (31%) too low and the 3 recombinations 0.28 eV (22%) too high. In rev-vdW-DF2, 29 differences between them of over 0.2 eV (0.87 on average) were 58% off, and 86% had the right sign. So rev-vdW-DF2 missed our pass mark (0.2 eV and 25%, with differences under 50% off and 85% right in sign). RPBE met it. Trends between faces are barely tested. No measured case had a halogen, a precursor or a large ligand, or was on Mo or a silicide.", "In all 26 whole reactions that were checked against tabulated enthalpies (of metal halides, carbonyls and RuO₄), all four methods put the way from the gaseous precursor to the film too far uphill, by a mean 1.6 to 1.9 eV a molecule (47% to 57% of the mean size). Their spread doesn't show this error, and how it's shared among the steps is unknown.", "A random 162 steps were searched again on PET-MAD alone, about three times as hard and from another seed. In rev-vdW-DF2 its top was over 0.1 eV lower (about 14% of a typical barrier) in 24, and that much higher in 11. Only 10 of the lower ones were converged saddles that lead to the products, and those were at most 0.5 eV lower.", "As a test of the program alone, VASP made r²SCAN+rVV10 single points on the same structures for 1099 steps of smaller fragments without spin. Its barriers differed from our DFT code's by a mean 0.004 eV (0.6% of their mean size), and by at most 0.03."], "outcome": "The top is a saddle that was converged on DFT's forces, with a negative curvature along its mode. DFT relaxations from its two sides gave the structures before and after it. Those could stop at 0.05 eV/Å, so either may be a shelf and no true minimum.", "top_above_the_reactants_eV": {"rev-vdW-DF2": 0.61, "r²SCAN+rVV10": 0.63, "optB88-vdW": 0.65, "RPBE": 0.8, "range": "0.19 eV, 28% of their mean size (0.04 eV without RPBE)"}, "reaction_energy_eV": {"rev-vdW-DF2": -0.14, "r²SCAN+rVV10": -0.3, "optB88-vdW": 0.12, "RPBE": 0.34, "range": "0.64 eV, 284% of their mean size (0.42 eV without RPBE)", "signs": "differ"}, "rates": {"about": "By transition-state theory, at kT/h over the highest in free energy of the top and the two sides, with no tunnelling, diffusion or count of equivalent paths. Where two fragments meet, a constant is per site, and is to be multiplied by both coverages. The adsorbate's atoms vibrate harmonically on a rigid slab, with imaginary modes and those under 50 cm⁻¹ raised to that, which understates the entropy of what is loosely bound.", "°C": [200, 300, 400], "forward": {"rev-vdW-DF2_zero_point_change_to_the_top_eV": -0.19, "rev-vdW-DF2_prefactor_over_the_top_at_300_°C_per_s": "1.7e+12", "log10_rate_constant_per_s": {"rev-vdW-DF2": [7.7, 8.5, 9.1], "r²SCAN+rVV10": [7.5, 8.3, 9.0], "optB88-vdW": [7.3, 8.2, 8.8], "RPBE": [5.6, 6.8, 7.7], "range": [2.1, 1.7, 1.4], "range_without_RPBE": [0.4, 0.3, 0.3]}}, "backward": {"rev-vdW-DF2_zero_point_change_to_the_top_eV": -0.03, "rev-vdW-DF2_prefactor_over_the_top_at_300_°C_per_s": "4.2e+13", "log10_rate_constant_per_s": {"rev-vdW-DF2": [6.0, 7.4, 8.3], "r²SCAN+rVV10": [4.1, 5.8, 7.0], "optB88-vdW": [8.3, 9.3, 10.0], "RPBE": [9.0, 9.8, 10.4], "range": [4.9, 4.0, 3.4], "range_without_RPBE": [4.2, 3.5, 3.0]}}}, "in_rev-vdW-DF2": {"apart": {"Ir(EtCp)*": "Ir to 2 Al and 2 Ir", "Ir(cyclo[C(CHCH3)CHCHCHCH])*": "Ir to 1 Al and 2 Ir; C to 1 Ir (×4)", "H*": "H to 1 Ir"}, "along_the_path": {"before": {"eV_against_the_top_on_the_structures_mesh": -0.6, "parting_C6–H7_Å": 1.1, "bonded": "Ir to 2 Al and 2 Ir"}, "top": {"eV_against_the_top_on_the_structures_mesh": 0.0, "parting_C6–H7_Å": 1.67, "bonded": "Ir to 2 Al and 2 Ir; H to 1 Ir"}, "after": {"eV_against_the_top_on_the_structures_mesh": -0.3, "parting_C6–H7_Å": 3.09, "bonded": "Ir to 2 Al and 2 Ir; H to 1 Ir"}}, "at_the_top": {"bonds_to_the_slab_Å": {"Ir1–Al(s)": [2.38, 2.42], "Ir1–Ir(s)": [2.69, 2.78], "H7–Ir(s)": [1.73]}, "own_bonds_Å": {"C2–C6": 1.5, "Ir1–C9": 2.47, "C6–C9": 1.41, "Ir1–C10": 2.27, "C9–C10": 1.46, "Ir1–C12": 2.2, "C10–C12": 1.43, "Ir1–C14": 2.21, "C12–C14": 1.45, "Ir1–C16": 2.3, "C9–C16": 1.45, "C14–C16": 1.42}, "bader_charge_e": -0.84, "bader_charges_e": {"Ir1": -0.76, "C2": 0.01, "C6": -0.02, "C9": -0.02, "C10": -0.09, "C12": -0.09, "C14": -0.09, "C16": -0.09}, "work_function_eV": {"clean": 5.22, "with_it": 4.13}, "d_band_centre_of_the_bonded_atoms_when_clean_eV": -1.69, "largest_move_of_a_slab_atom_Å": 0.26, "wavenumbers_cm-1": "482i 56 68 71 80 121 136 164 187 219 281 288 342 415 455 545 593 643 773 779 787 791 804 849 871 884 933 989 1014 1026 1040 1079 1176 1202 1257 1304 1330 1353 1362 1394 1426 1437 1518 2907 2957 2982 3058 3134 3138 3145 3155", "structure_Å": "Ir1 0.00 0.00 1.60; C2 -2.70 -3.24 3.25; H3 -1.83 -3.73 2.78; H4 -2.69 -3.52 4.32; H5 -3.61 -3.67 2.81; C6 -2.67 -1.76 3.09; H7 -2.99 -1.62 1.46; H8 -3.61 -1.23 3.28; C9 -1.50 -1.00 3.29; C10 -0.11 -1.45 3.34; H11 0.22 -2.49 3.27; C12 0.73 -0.34 3.65; H13 1.79 -0.37 3.86; C14 -0.10 0.85 3.63; H15 0.23 1.87 3.82; C16 -1.43 0.44 3.34; H17 -2.29 1.11 3.26; Al(s) -0.94 -1.47 -0.09; Al(s) 1.08 1.37 -0.03; Ir(s) -1.64 1.16 -0.18; Ir(s) 1.74 -1.25 -0.17; Ir(s) -3.49 -1.31 -0.17"}}, "run_times": ["a search for a fragment's poses with the learned potential PET-MAD (81 atoms): 349 s on 16 vCPUs (AMD EPYC).", "a search for a step's saddles with the learned potential PET-MAD (81 atoms): 1,751 s on 16 vCPUs (Intel Xeon).", "rev-vdW-DF2 search for a saddle and its ends in our DFT code, with the learned potential PET-MAD choosing the steps (81 atoms): 2,120 s on 16 vCPUs (Intel Xeon).", "rev-vdW-DF2 relaxation of a slab in our DFT code (64 atoms): 18 s on 16 vCPUs (AMD EPYC).", "rev-vdW-DF2 single point on a slab in our DFT code, with a search for lower electronic states, 3 runs (64 to 81 atoms): 13 to 205 s each on 16 vCPUs (AMD EPYC).", "r²SCAN+rVV10 single point on a slab in our DFT code, with a search for lower electronic states, 2 runs (64 to 81 atoms): 79 to 234 s each on 16 vCPUs (AMD EPYC).", "optB88-vdW single point on a slab in our DFT code, with a search for lower electronic states, 2 runs (64 to 81 atoms): 30 to 34 s each on 16 vCPUs (AMD EPYC).", "RPBE single point on a slab in our DFT code, with a search for lower electronic states, 2 runs (64 to 81 atoms): 19 to 27 s each on 16 vCPUs (AMD EPYC).", "searches for saddles and their ends with a learned potential, and not DFT (81 atoms): 7 s on one shared H100.", "rev-vdW-DF2 force constants of an adsorbate by finite differences in our DFT code, 3 runs (81 atoms): 382 to 1,486 s each on 16 vCPUs (AMD EPYC, Intel Xeon)."]}